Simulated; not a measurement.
{"formula": "Sr2SnS3F2", "space_group": "Pnma", "property": "an insulator's quasiparticle gap, as photoemission measures it", "method": {"name": "G₀W₀, starting from the crystal as relaxed in r²SCAN", "program": "dft", "settings": {"start": "HSE06"}, "as_run": ["G₀W₀ from HSE06, by the DFT code, on the structure that r²SCAN relaxed in the DFT code, with the screening's full dependence on frequency and without spin–orbit coupling or phonons."], "by_quantity": ["band gap, least direct gap: G₀W₀ from HSE06"], "in_general": "One step of many-body perturbation theory corrects a starting functional's band edges for screened exchange and correlation. Excitons, phonons and spin–orbit coupling, which usually lower absorption edges, are left out. Started from r²SCAN it averaged 0.1 eV above 24 simple solids' measured gaps, and started from HSE06 0.3, scattering by 0.2. From r²SCAN, shallow filled d levels left gaps too narrow, by 1.4 eV in CuCl and 0.5 in ZnO, probably partly because our basis is incomplete. The DFT code calculates the quasiparticle levels. Our own scripts extrapolate them in plane waves and k-points, interpolate the corrections onto the crystal's denser bands, and for heavy atoms may estimate spin–orbit coupling from its effect in r²SCAN."}, "notes": ["G₀W₀ from HSE06, by the DFT code, on the structure that r²SCAN relaxed in the DFT code, with the screening's full dependence on frequency and without spin–orbit coupling or phonons."], "values": {"band_gap_by_G₀W₀_from_HSE06_in_eV": 4.18, "least_direct_gap_by_G₀W₀_from_HSE06_in_eV": 4.18, "excess_of_the_least_direct_gap_over_the_band_gap_by_G₀W₀_from_HSE06_in_eV": 0}, "structure": {"cell": {"a": 5.967, "b": 18.898, "c": 5.975}, "sites": [["Sr", "8d", 0.2469, 0.073, -0.0024], ["Sn", "4c", 0.343, 0.25, 0.5727], ["S", "4c", 0.2511, 0.25, -0.0238], ["S", "8d", 0.2571, 0.6326, -0.0137], ["F", "8d", 0.0008, 0.4997, 0.2525]], "relaxed_in": "r²SCAN", "starting_structure": "a measured one from the Crystallography Open Database"}, "notes_on_the_results": {"notes": ["Band gap by G₀W₀: 4.18 eV, direct, at Γ.", "In HSE06, G₀W₀'s two edge states lie 3.21 eV apart. With bare exact exchange in place of HSE06's exchange and correlation they would lie 9.5 eV apart, so screening takes back 5.3 eV. The quasiparticles' weights Z are 0.79 at the top and 0.82 at the bottom.", "Convergence: 9 k-points, with the screening and the empty bands cut off at 100 eV, give an unconverged 4.15 eV. Extrapolating the mesh, from 4 and 9 points, changes that by −0.02 eV. Extrapolating the basis, by runs with harder PAW files and cutoffs of up to 260 eV on a coarser mesh, from r²SCAN, and by a remainder that is fitted to higher cutoffs in small cells, changes it by +0.05 eV. The numerical error is about ±0.06 eV, mostly from the basis.", "Spin–orbit coupling changes r²SCAN's gap by under 0.02 eV."], "on_the_method": {"caveats": ["The numerical error is about ±0.06 eV, mostly from the basis."], "uncertainty_of_the_calculation": {"band gap": "0.06 eV"}}}, "run_times": {"this_calculation": ["G₀W₀@HSE06 quasiparticle energies with their ground state (32 atoms, 4 k-points, 1,662 bands, 100 eV screening cutoff): 69 s on 16 vCPUs (AMD EPYC).", "G₀W₀@HSE06 quasiparticle energies with their ground state (32 atoms, 9 k-points, 1,662 bands, 100 eV screening cutoff): 40 s on 60 vCPUs (AMD EPYC).", "G₀W₀@r²SCAN quasiparticle energies with their ground state (32 atoms, 2 k-points, 1,662 bands, 100 eV screening cutoff): 51 s on 4 vCPUs (AMD EPYC).", "G₀W₀@r²SCAN quasiparticle energies with their ground state (32 atoms, 2 k-points, 1,794 bands, 105 eV screening cutoff): 32 s on 16 vCPUs (AMD EPYC).", "G₀W₀@r²SCAN quasiparticle energies with their ground state, 2 runs (32 atoms, 2 k-points): 42 s (3,391 bands, 165 eV screening cutoff) and 3.8 min (6,562 bands, 260 eV screening cutoff) on 60 vCPUs (AMD EPYC).", "r²SCAN single point with band energies (32 atoms, 16 k-points, bands at 4 k-points): 23 s on 4 vCPUs (AMD EPYC).", "r²SCAN+SOC single point with band energies (32 atoms, 16 k-points, with a search for the band edges over many further k-points): 39 s on 16 vCPUs (AMD EPYC).", "Together these used 5.8 vCPU-hours."]}}